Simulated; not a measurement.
{"formula": "TiGeO3", "space_group": "I4/m", "property": "refractive index and optical absorption", "method": {"name": "r²SCAN+U+rVV10 by independent particles, moved to HSE06's gap, without excitons, local fields, phonons or spin–orbit coupling", "program": "dft", "known_error": "In our tests on 54 crystals with direct gaps over 1.2 eV, it missed the refractive index measured below the gap by 3% on average, while Abbe numbers were about a quarter too high, and absorption near the edge was often only half the measured."}, "notes": ["Local fields would lower the index and the absorption most for light polarised perpendicular to its chains.", "The onsets share the error of HSE06's gap. In our tests on 25 oxides of early transition metals to which it gave 2 to 4 eV, HSE06 missed the measured gap, mostly an edge of absorption, by 0.4 eV on average, and was usually too wide.", "Coordinates of k are in the reciprocal axes of the conventional cell.", "The remaining notes are on the crystal's structure and ground state.", "In our tests on oxides, the gap in r²SCAN with a U missed measured ones by 0.5 eV on average, and was about as often too wide as too narrow."], "values": {"refractive_index_at_long_wavelengths": 2.24, "electronic_permittivity": 5.0, "refractive_index_at_589_nm": 2.34, "refractive_index_at_589_nm_by_polarisation": {"across c": 2.33, "along c": 2.35}, "birefringence_at_long_wavelengths": 0.018, "birefringence_at_589_nm": 0.018, "abbe_number": null, "onset_of_direct_absorption_at_1_per_μm_eV": 3.7, "onset_above_band_gap_eV": 1.01, "onset_of_direct_absorption_at_10_per_μm_eV": 3.99, "direct_absorption_at_589_nm_per_μm": 0, "efficiency_of_an_ideal_solar_cell_0.5_μm_thick_by_direct_absorption_percent": 4.8}, "structure": {"cell": {"a": 12.173, "c": 3.691}, "sites": [["Ti", "8h", 0.0351, 0.3535, 0], ["Ge", "8h", 0.3118, 0.3607, 0], ["O", "8h", 0.0547, 0.763, 0], ["O", "8h", 0.1048, 0.5259, 0], ["O", "8h", 0.1744, 0.2959, 0]], "relaxed_in": "r²SCAN+U+rVV10 (U = 1.4 eV on Ti)", "starting_structure": "a guess, made by putting other elements into another crystal's structure, and relaxing or resizing it with learned potentials"}, "ground_state": {"method": "r²SCAN+U+rVV10", "program": "dft", "energy_above_hull_meV_per_atom": 195, "magnetic_order": "none"}, "notes_on_the_results": {"notes": ["Every transition is moved up by 0.68 eV, which makes the least direct gap 2.69 eV, as in HSE06. That is also its band gap.", "The transition across r²SCAN+U+rVV10's least direct gap, at the zone-boundary point k = (1, 0, 0), is weak: its Kane energy 2|p|²/m is 0.35 eV, as a mean over polarisations (0.00 across c and 1.0 along c). The first transition at that point whose mean Kane energy is 1 eV or more lies 1.38 eV higher.", "Direct absorption that is under 1 per μm, but can still matter in a thick piece, begins at the least direct gap of 2.69 eV.", "Some polarisation reaches 1 per μm at 2.72 eV, and each has done so by 3.58 eV. But they don't all reach it at once until 3.78 eV. By axis, it is first reached at 3.58 eV across c and 2.72 eV along c.", "Up to 10 eV, the mean ε₂, smoothed, has 5 peaks, of which the lowest in energy and the most prominent are 5.0 at 4.3 eV, 7.2 at 6.1 eV, 7.0 at 6.7 eV and 7.0 at 8.7 eV.", "The mean index rises by 0.0904 from 656 to 486 nm, for an Abbe number of 14.8, which doesn't count, since the crystal absorbs at or near those wavelengths.", "Sunlight (AM1.5G) offers 4.1 mA/cm² above the band gap of 2.69 eV, of which a film 500 nm thick on a mirror, with no reflection at its front, absorbs 2.2. With only the radiative loss of a perfect absorber with that gap, a film's efficiency would be 4.8%.", "The remaining notes are on the crystal's structure and ground state.", "Another structure of this formula, one from the Materials Project in space group R-3, lies 76 meV per atom below the crystal."]}, "run_times": {"this_property": ["HSE06 single point with band energies (20 atoms, 40 k-points, bands at 1 k-point): 35 s on 16 vCPUs (AMD EPYC).", "r²SCAN+U+rVV10 single point with independent-particle optics, 2 runs (20 atoms, 135 k-points): 10 s (1 k-point for the optics, 49 empty bands) and 2.7 min (80 empty bands) on 16 vCPUs (AMD EPYC).", "Together these used 55 vCPU-minutes."]}}